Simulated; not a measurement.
{"film": "amorphous In₂O₃", "defect": "one H in an oxygen vacancy", "series": "Single H atoms in oxygen vacancies in amorphous In₂O₃, from site to site", "method": "Plane-wave PAW DFT in our DFT code, at the one k-point (¼, ¼, ¼) and at the film's own fixed lattice. r²SCAN found the structures, with the middle of a smooth cutoff at 330 eV in the searches and then at 540 eV. HSE06, DD-PBE0 and HISS are single points at those structures, at 510 eV. DD-PBE0 has 1/ε∞ = 0.243 of exact exchange, by the film's calculated ε∞, and HISS is a double range-separated hybrid. An even number of electrons was relaxed without spin, and then tested for a lower magnetic state in r²SCAN, but in the hybrids only at saddles with a narrow gap. \"HSE06, relaxed\" is no single point, but has each structure converged again in HSE06. At each charge DFT relaxed starting structures about the site, and for a full shell that stayed there a learned potential proposed more. The lowest form at the site was taken, which needn't be the lowest in the cell. Where hops were searched, it then settled, step by step, into any lower minimum that it reaches with its electrons kept, either over less than 0.2 eV or, if that minimum is no hop away, by a way no higher than its lowest hop. Values are for the settled form unless they say otherwise. Only forms with the H on metal were searched, and a hydroxyl beside trapped electrons may lie lower. Further electrons count as the defect's if a metal within 4.2 Å of the H has a good share of them, so their trap may be a new bond beside it. Some starts at −1 moved metals or an O by 1 to 3 Å to make room for one, and how fast such a form arises is unknown. The learned potential followed up only the first round of those starts, and only where that gave a new or lower form. A formation energy has the Fermi level at the conduction edge, counts O from ½O₂ and H from ½H₂ at rest, and has Kumagai and Oba's correction for a charge's images. A level (q/q′) is the Fermi level at which those charges tie. Levels are counted from the same method's conduction edge in the perfect cell, with its atoms at rest, so a negative one is in the gap and a positive one in the band. That edge is at Γ, from a 2×2×2 mesh. Electrons that spread over more than a quarter of the atoms are the band's, and give no value. Atoms' shares and charges, lengths and harmonic wavenumbers are r²SCAN's. A free energy adds the ideal gas and three modes for each atom that comes or goes, and no other change in the film's vibrations or edges. To see whether the glass itself had relaxed, each full shell's form was undone, with any missing O put back in the best of up to 25 holes. A form one hop away wasn't, and may include such a gain. It's the end of one of the lowest few hops, and others may end lower. In, Ga and Zn count as bonded to O within 2.65, 2.35 and 2.5 Å, and to H within 2.45, 2.2 and 2.25. A bond to O is broken or made if it passes that by 0.15 Å on both sides. Coordinates are in Å from the O, the vacant site, the H or the middle of two H.", "film's_making": "The film is modelled by 7 cubic, periodic and stoichiometric cells of 180 atoms, with no surface and no hydrogen of their own. A learned potential cooled each from a melt, at 30 K/ps from 1,900 to 700 K, at no pressure. Most compositions were cooled more slowly, but those like this one then tend to crystallise. 5 more of this film's cells were dropped for beginning to crystallise. r²SCAN relaxed the cells to zero pressure, though a cube keeps a shear stress of about 1 GPa, and aged them: it put a vacancy (neutral, and +2) or a proton at each O, or a hydride beside each metal atom, relaxed, undid that and relaxed again, and kept any form that was over 0.04 eV lower with no O–O or metal–metal bond. A wider search can still find lower ones. A sputtered or ALD film isn't made so, and its structure may differ.", "known_errors": "At 34 sites r²SCAN's search was repeated with twice the effort and another seed. Of their 60 forms, 49 kept their energy within 0.05 eV. Seven came out lower, by up to 0.4 eV (about 30% of r²SCAN's gap), and four higher, by up to 0.75. Forms in five compositions were relaxed again in cells eight times as large, in r²SCAN at the lower cutoff and with no new search. Some bare vacancies then gave their electrons to the band, and fell by 0.4 to 1.5 eV (30% of r²SCAN's gap or more), so the small cell can hold forms that a film wouldn't. They were all three neutral ones whose filled level lay within 0.3 eV of the conduction edge, three of 13 from there to 0.7, and seven of nine at +1 within 0.6, but none of 13 deeper forms. With electrons kept at the defect, 39 levels moved by 0.05 eV (root mean square; 4% of that gap), and 81 formation energies by 0.06, but 20 others, in which more than five atoms move over 0.5 Å, by 0.18 (15%). At the same structures, 16 r²SCAN levels differed in VASP by 0.04 eV, and 40 formation energies by 0.07 (root mean squares; 3 and 5% of the gap). From each method's conduction edge, 29 levels lay on average 0.57 eV higher in r²SCAN than in the RPA with G₀W₀'s edge, and 0.40 higher in HSE06 (19 and 14% of G₀W₀'s gap). DD-PBE0's and HISS's differed from the RPA's by 2 and 5% of it (root mean squares), though their gaps are 17% wider. Those tests were made before starts that rearrange the film were added at −1. With about twice the starts, that form's energy then stayed within 0.05 eV at 11 of 16 sites, fell at two, by up to 0.7 eV (about half of r²SCAN's gap), and rose at three, by up to 0.5. In cells eight times as large, 20 forms with two electrons trapped beside one H were relaxed again too. Five of the nine whose filled level lay over r²SCAN's conduction edge or within 0.3 eV of it gave them to the band, but none of 11 deeper ones. With their electrons kept, their levels moved by 0.05 eV (root mean square; 3% of r²SCAN's gap). ", "lab_check": "We found no measured thermodynamic level or formation energy of this defect in an amorphous film, so those and their trends with composition are unchecked. In crystalline ZnO, r²SCAN makes H on an O site a shallow donor, as is observed. Five of hydrogen's harmonic wavenumbers in crystalline ZnO and In₂O₃ were 5.3% from measured ones in r²SCAN (root mean square, with the stretches' anharmonicity taken out), which just misses our bar of 5%. This defect's two were 8% low and 5% high. HSE06's gap of amorphous InGaZnO₄ is 21% under measured ones, and DD-PBE0's and HISS's are 8 to 9% over.", "cell": {"atoms": "In72 O108", "side_Å": 13.46, "film's_density_g/cm³": 6.77}, "site": "cell 3, site 165 (In3), an O that was chosen at random, apart from its cell's others", "that_O_in_the_perfect_film": {"its_metals_(and_how_many_O_each_has)": "In at 2.09 Å (5 O), In at 2.12 Å (5 O), In at 2.21 Å (6 O)", "Bader_charge_e": -1.28, "electron's_potential_energy_over_the_mean_at_O_eV": 0.26, "atoms_within_3.5_Å_xyz": "O 0.00 0.00 0.00; In 1.10 0.68 1.64; In 0.55 -1.49 -1.40; In -1.13 1.89 -0.15; O 0.13 2.64 1.48; O 2.29 -0.58 -2.00; O -2.80 1.00 0.97; O 2.65 1.59 0.54; O -2.09 -2.01 1.24; O 0.42 2.83 -1.38; O -0.50 0.57 3.13; O -2.35 1.43 -1.96; O 1.77 -2.96 -0.28"}, "cell's_gap_eV": {"r²SCAN": 0.95, "HSE06": 1.92, "DD-PBE0": 2.54, "HISS": 2.86, "HSE06, relaxed": 2.01}, "calculated_static_permittivity_in_the_correction": 15.9, "charges": [{"charge": "+1", "starting_structures": "28", "hydrogen_is": "H on metal", "hydrogen": [{"nearest_O_Å": 2.83, "its_metals": "In at 1.83 Å (4 O), In at 2.20 Å (5 O)", "Bader_charge_e": -0.42}], "from_the_chosen_site_Å": 0.35, "film's_change": {"furthest_move": "In by 1.03 Å", "move_over_0.5_Å": "2 In and 3 O", "bonds_broken": "3 In–O", "bonds_made": "5 In–O"}, "atoms_within_3.5_Å_xyz": "H 0.00 0.00 0.00; In 1.09 0.54 1.37; In -1.17 1.83 -0.38; O 0.13 2.54 1.24; O -0.52 0.44 2.84; O -2.76 0.84 0.70; O 2.02 -0.60 -2.12; O 2.63 1.47 0.24; O 0.39 2.62 -1.61; O -2.07 -2.12 0.94; O -2.29 1.19 -2.23; O 2.36 -0.89 2.40; In -2.45 -0.65 2.38; In 0.94 -2.30 -2.43", "H's_wavenumbers_cm⁻¹": [1432, 682, 613], "formation_energy_eV": {"r²SCAN": 1.85, "HSE06": 1.77, "DD-PBE0": 2.05, "HISS": 2.27, "HSE06, relaxed": 1.82}, "of_which_the_images'_correction_in_r²SCAN_eV": 0.04, "a_lower_form_one_hop_away": {"hop": "from H on metal to a hydroxyl", "barrier_in_r²SCAN_eV": 1.48, "formation_energy_eV": {"r²SCAN": 1.7, "HSE06": 1.56, "DD-PBE0": 1.84, "HISS": 2.28, "HSE06, relaxed": 1.56}}, "to_add_for_a_free_energy_eV": {"for its H, against 0.05 bar of H₂": {"100 °C": 0.28}, "note": "Those two gases can't be in equilibrium together. In H₂, water sets a far lower potential for O, which wasn't calculated."}}, {"charge": "0", "starting_structures": "6, of which 3 gave electrons to the conduction band", "hydrogen_is": "H on metal", "hydrogen": [{"nearest_O_Å": 2.853, "its_metals": "In at 1.80 Å (4 O)", "Bader_charge_e": -0.42}], "trapped_electrons": {"of_the_highest_filled_level": "In with 3 O has 29% (and gains 0.53 e)"}, "from_the_chosen_site_Å": 0.43, "film's_change": {"furthest_move": "In by 2.53 Å", "move_over_0.5_Å": "3 In and 4 O", "bonds_broken": "8 In–O", "bonds_made": "8 In–O"}, "trapped_electrons'_Kohn–Sham_level_eV": {"r²SCAN": -0.05, "HSE06": -0.51, "DD-PBE0": -1.1, "HISS": -1.08, "HSE06, relaxed": -0.5}, "formation_energy_eV": {"r²SCAN": 4.07, "HSE06": 3.9, "DD-PBE0": 3.91, "HISS": 4.13, "HSE06, relaxed": 3.92}}, {"charge": "−1", "starting_structures": "60, of which 44 gave electrons to the conduction band and 1 trapped their charge elsewhere in the film", "hydrogen_is": "H on metal", "hydrogen": [{"nearest_O_Å": 2.829, "its_metals": "In at 1.76 Å (4 O)", "Bader_charge_e": -0.41}], "trapped_electrons": {"of_the_highest_filled_level": "In with 3 O has 28% (and gains 0.86 e), In with 5 O has 6% (and gains 0.13 e)", "closest_of_those_metals": "In–In at 2.99 Å, against 3.63 in the perfect film"}, "from_the_chosen_site_Å": 0.93, "film's_change": {"furthest_move": "In by 2.44 Å", "move_over_0.5_Å": "3 In and 4 O", "bonds_broken": "8 In–O", "bonds_made": "8 In–O"}, "atoms_within_3.5_Å_xyz": "H 0.00 0.00 0.00; In 0.65 1.24 1.06; In -2.31 -0.58 -1.49; O -2.45 -1.32 0.51; O 1.92 -0.16 2.24; O 1.66 0.19 -2.47; O -0.91 1.19 2.61; O 1.45 -2.53 -1.01; O 2.19 2.21 -0.04; In 2.39 -1.93 0.77; In 0.61 -1.50 -2.82; In -1.75 2.65 -0.78; In -1.16 -2.75 1.35; O -0.33 3.20 0.89", "H's_wavenumbers_cm⁻¹": [1669, 551, 395], "trapped_electrons'_Kohn–Sham_level_eV": {"r²SCAN": 0.18, "HSE06": -0.22, "DD-PBE0": -0.81, "HISS": -0.63, "HSE06, relaxed": -0.34}, "formation_energy_eV": {"r²SCAN": 4.48, "HSE06": 4.15, "DD-PBE0": 3.89, "HISS": 4.09, "HSE06, relaxed": 4.12}, "of_which_the_images'_correction_in_r²SCAN_eV": 0.1, "to_add_for_a_free_energy_eV": {"note": "Those two gases can't be in equilibrium together. In H₂, water sets a far lower potential for O, which wasn't calculated."}}], "level_(+1/−1)_from_the_conduction_edge_eV": {"r²SCAN": 1.31, "HSE06": 1.19, "DD-PBE0": 0.92, "HISS": 0.91, "HSE06, relaxed": 1.15}, "that_level_with_the_lower_forms_one_hop_away_eV": {"r²SCAN": 1.39, "HSE06": 1.3, "DD-PBE0": 1.02, "HISS": 0.9, "HSE06, relaxed": 1.28}, "stable_charge_at_the_conduction_edge,_before_any_hop": {"r²SCAN": "+1", "HSE06": "+1", "DD-PBE0": "+1", "HISS": "+1", "HSE06, relaxed": "+1"}, "those_methods_agree_on_it": true, "formation_energy_of_this_site's_vacancy_with_no_H,_before_any_settling_elsewhere,_by_charge_eV": {"+2": {"r²SCAN": 1.55, "HSE06": 1.53, "DD-PBE0": 2.09, "HISS": 2.39, "HSE06, relaxed": 1.6}, "0": {"r²SCAN": 2.71, "HSE06": 2.6, "DD-PBE0": 2.65, "HISS": 3.18}}, "energy_of_filling_it_from_H₂,_for_each_H,_with_electrons_at_the_conduction_edge_eV": {"from charge 0 to +1": {"r²SCAN": -0.87, "HSE06": -0.83, "DD-PBE0": -0.6, "HISS": -0.91}, "from charge +2 to +1": {"r²SCAN": 0.3, "HSE06": 0.25, "DD-PBE0": -0.04, "HISS": -0.12, "HSE06, relaxed": 0.23}}, "notes": ["At charge +1, the film doesn't go back once the defect is undone, but in r²SCAN stays 0.17 eV over where it began.", "At charge 0, in r²SCAN, HSE06 and relaxed HSE06, the highest filled level lies over the conduction edge or within 0.6 eV of it, so in a larger cell the band may take its electrons.", "At charge −1, in r²SCAN and HSE06, the highest filled level lies over the conduction edge or within 0.3 eV of it, so in a larger cell the band may take its electrons.", "At charge −1, a start whose charge was trapped further off, and so doesn't count as this defect's, lay 0.9 eV lower in the search.", "At charge −1, the film doesn't go back once the defect is undone, but in r²SCAN stays 0.87 eV over where it began."], "note_on_the_runs": "A run of rough relaxations has up to four, with the time of all and the steps of the longest.", "run_times": ["rough r²SCAN relaxations of a search, in our DFT code, 19 runs (180 atoms): 66 to 891 s each on 8 vCPUs (AMD EPYC, Intel Xeon).", "relaxations with a learned potential, and not DFT, 2 runs (180 atoms): 9 s each on one shared H100.", "rough r²SCAN relaxations of a search, in our DFT code, 27 runs (180 atoms): 192 to 3,570 s each on 4 vCPUs (AMD EPYC, Intel Xeon).", "r²SCAN relaxation and single point, in our DFT code, 5 runs (180 atoms): 319 to 1,828 s each on 8 vCPUs (AMD EPYC, Intel Xeon).", "single points in HSE06, DD-PBE0, HISS, with the search for lower states, in our DFT code, 2 runs (180 atoms): 48 to 61 s each on one H200.", "HSE06 relaxation and single point, in our DFT code, 2 runs (180 atoms): 25 to 26 s each on one H200.", "r²SCAN force constants by finite differences, in our DFT code, 3 runs (180 atoms): 297 to 402 s each on 8 vCPUs (AMD EPYC, Intel Xeon).", "single points in HSE06, DD-PBE0, HISS, with the search for lower states, in our DFT code, 2 runs (180 atoms): 53 to 150 s each on one H100.", "HSE06 relaxation and single point, in our DFT code, 2 runs (180 atoms): 37 to 62 s each on one H100.", "the molecule O₂ in each method, in our DFT code (2 atoms): 53 s on one H200.", "the molecule H₂ in each method, in our DFT code (2 atoms): 69 s on one H200.", "r²SCAN relaxation and single point, in our DFT code (180 atoms): 14 s on one H200.", "single points in r²SCAN, HSE06, DD-PBE0, HISS, with the search for lower states, in our DFT code (180 atoms): 130 s on one H200.", "single points in HSE06, with the search for lower states, in our DFT code (180 atoms): 45 s on one H200."]}